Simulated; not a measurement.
{"formula": "KSbSe2", "space_group": "P-1", "property": "an insulator's gap by GW with its levels iterated, and r²SCAN's screening held", "method": {"name": "evGW₀, starting from the crystal as relaxed in r²SCAN+rVV10", "program": "VASP 6.6.1; our DFT code", "as_run": ["evGW₀, by VASP on top of our DFT code's G₀W₀, on the structure that r²SCAN+rVV10 relaxed in our DFT code, without spin–orbit coupling or phonons. The levels in G are iterated, while the orbitals and the screening stay r²SCAN's."], "by_quantity": ["band gap, least direct gap: evGW₀"], "in_general": "The quasiparticle levels are put back into the Green's function until they reproduce themselves, while the orbitals and the screening stay r²SCAN's. That suits s and p semiconductors, and fails where r²SCAN's bands are poor. Spin–orbit coupling and phonons are left out. On nine simple solids it missed measured gaps, with phonons' effect removed, by 0.1 eV on average and 0.4 at worst. Our DFT code calculates the first step and VASP the further cycles. Our own scripts extrapolate the first step in plane waves and k-points, add the cycles' change, and interpolate onto denser bands."}, "notes": ["evGW₀, by VASP on top of our DFT code's G₀W₀, on the structure that r²SCAN+rVV10 relaxed in our DFT code, without spin–orbit coupling or phonons. The levels in G are iterated, while the orbitals and the screening stay r²SCAN's."], "values": {"band_gap_by_evGW₀_in_eV": 2.58, "least_direct_gap_by_evGW₀_in_eV": 2.63}, "structure": {"cell": {"a": 6.435, "b": 6.435, "c": 12.427, "alpha": 99.34, "beta": 99.13, "gamma": 103.32}, "sites": [["K", "2i", 0.063, 0.3236, 0.1538], ["K", "2i", 0.4125, 0.7244, 0.5868], ["Sb", "2i", 0.0772, 0.1989, 0.65], ["Sb", "2i", 0.4897, 0.7742, 0.087], ["Se", "2i", 0.0681, 0.216, 0.4066], ["Se", "2i", 0.1009, 0.2142, 0.8796], ["Se", "2i", 0.4757, 0.8155, 0.8628], ["Se", "2i", 0.493, 0.2524, 0.6753]], "relaxed_in": "r²SCAN+rVV10", "starting_structure": "a measured one from the Crystallography Open Database"}, "notes_on_the_results": {"notes": ["Band gap by evGW₀: 2.58 eV, indirect, from the zone-boundary point k = (0.5, −0.5, 0) to a point near k = (−0.48, 0.2, 0.29). The least direct gap is 2.63 eV, at the zone-boundary point k = (0.5, −0.5, 0). Other k-points, in another valley or along a flat band, lie so near an edge in energy that whether the gap is direct is too close to tell. Taken at face value, the valence band is 0.02 eV lower at the zone-boundary point k = (0, 0.5, 0) than at the zone-boundary point k = (0.5, −0.5, 0), and the conduction band is 0.05 eV higher at the zone-boundary point k = (0.5, −0.5, 0) than at a point near k = (−0.48, 0.2, 0.29). Here k is in the reciprocal axes of the conventional cell.", "Between the two edge states r²SCAN gives a gap of 1.70 eV, one step of GW from it gives 2.45 and evGW₀ gives 2.58.", "One step keeps only the share Z of the correction, 0.75 at the top and 0.78 at the bottom, and iterating the levels restores part of the rest.", "Convergence: the first step is our DFT code's, extrapolated in its k-mesh and basis, with a remainder that is fitted to higher cutoffs in small cells. What the cycles add to it is VASP's, on 4 k-points with the screening cut off at 100 eV. The numerical error is about ±0.09 eV, its largest part from the first step's extrapolations.", "Spin–orbit coupling narrows r²SCAN's gap by 0.04 eV, which isn't included."], "on_the_method": {"caveats": ["The numerical error is about ±0.09 eV, its largest part from the first step's extrapolations."], "uncertainty_of_the_calculation": {"band gap": "0.09 eV"}}}, "run_times": {"this_calculation": ["Our DFT code, G₀W₀@r²SCAN quasiparticle energies with their ground state, 3 runs (16 atoms): from 51 s (2 k-points, 1,210 bands, 100 eV screening cutoff) to 90 s (4 k-points, 1,210 bands, 100 eV screening cutoff) on 4 vCPUs (Intel Xeon), summing to 3.8 min.", "Our DFT code, G₀W₀@r²SCAN quasiparticle energies with their ground state, 2 runs (16 atoms): 34 s (16 k-points, 1,210 bands, 100 eV screening cutoff) and 56 s (2 k-points, 4,729 bands, 260 eV screening cutoff) on 60 vCPUs (AMD EPYC).", "Our DFT code, G₀W₀@r²SCAN quasiparticle energies with their ground state (16 atoms, 2 k-points, 2,452 bands, 165 eV screening cutoff): 30 s on 16 vCPUs (AMD EPYC).", "Our DFT code, r²SCAN+rVV10 single point with band energies (16 atoms, 24 k-points, bands at 6 k-points): 15 s on 4 vCPUs (Intel Xeon 6975P-C).", "Our DFT code, r²SCAN single point, 2 runs (16 atoms): 10 s (24 k-points) and 1.7 min (100 k-points) on 4 vCPUs (Intel Xeon).", "Our DFT code, r²SCAN single point with band energies, 2 runs (16 atoms, 24 k-points): 18 s (bands at 90 k-points) and 21 s (bands at 108 k-points) on 16 vCPUs (Intel Xeon).", "Our DFT code, r²SCAN single point with band energies, 2 runs (16 atoms, 24 k-points): 19 s (bands at 4 k-points) and 48 s (bands at 45 k-points) on 4 vCPUs (Intel Xeon Platinum 8488C).", "Our DFT code, r²SCAN+SOC single point with band energies (16 atoms, 24 k-points, with a search for the band edges over many further k-points): 4.0 min on 16 vCPUs (Intel Xeon)."]}}